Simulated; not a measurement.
{"formula": "Ta5Ru", "space_group": "C2/m", "property": "electric field gradients and quadrupole couplings", "method": {"name": "r²SCAN", "program": "dft", "known_error": "In our tests on 74 crystals, 83 quadrupole couplings of various elements lay typically 10% from the measured ones, and within 25% four times in five, though small ones can be far off."}, "notes": ["The gradients are for atoms at rest. Vzz is the tensor's principal value of largest size. A coupling is the size of eQVzz/h, for the isotope's tabulated quadrupole moment Q (Stone, IAEA, INDC(NDS)-0833, 2021). A site's number counts its element's sites in the structure's order.", "Spin–orbit coupling is left out, which can move the gradients at and beside Ta. In our tests it moved some heavy elements' by next to nothing, and Bi's in Bi₂Se₃ by over half."], "caution": "Some of these results are doubtful; see the notes after them.", "values": {"sites": {"Ta1": {"Vzz_1e21_V_per_m2": 15.5, "asymmetry": 0.17, "isotope": "181Ta", "quadrupole_coupling_size_MHz": 1191, "highest_NQR_line_MHz": 254}, "Ta2": {"Vzz_1e21_V_per_m2": 3.08, "asymmetry": 0.5, "isotope": "181Ta", "quadrupole_coupling_size_MHz": 236, "highest_NQR_line_MHz": 49.3}, "Ta3": {"Vzz_1e21_V_per_m2": 7.23, "asymmetry": 0.25, "isotope": "181Ta", "quadrupole_coupling_size_MHz": 554, "highest_NQR_line_MHz": 118}, "Ru": {"Vzz_1e21_V_per_m2": 7.78, "asymmetry": 0.49, "Vzz_axis": "along b", "isotope": "101Ru", "quadrupole_coupling_size_MHz": 86.5, "highest_NQR_line_MHz": 24.9}}}, "structure": {"cell": {"a": 10.308, "b": 3.248, "c": 6.499, "beta": 109.02}, "sites": [["Ta", "2a", 0, 0, 0], ["Ta", "4i", 0.3357, 0, 0.1727], ["Ta", "4i", 0.3379, 0, 0.664], ["Ru", "2c", 0, 0, 0.5]], "relaxed_in": "r²SCAN", "starting_structure": "a calculated one from the Alexandria database"}, "ground_state": {"method": "r²SCAN", "program": "dft", "energy_above_hull_meV_per_atom": 0, "magnetic_order": "none"}, "notes_on_the_results": {"notes": ["By Löwdin's projections, Ru's d orbitals hold 7.30 electrons, and dxy + dx²−y² − (dxz + dyz)/2 − dz² is +0.02, with z along the axis of Vzz. These counts move charge from anions to cations, so they compare only between sites with like neighbours, and to about 0.03 electron. A positive imbalance makes Vzz more positive, but uneven p orbitals, which aren't counted, often outweigh it.", "At Ta1, Ta2 and Ta3, a coarser mesh of k-points may change the gradient by up to a quarter, or by 0.04 × 10²¹ V/m² where it is small."]}, "run_times": {"this_property": ["r²SCAN single point with electric field gradients, 2 runs (6 atoms): 11 s (1,920 k-points) and 18 s (3,888 k-points) on 16 vCPUs (AMD EPYC).", "r²SCAN single point (6 atoms, 972 k-points): 24 s on 4 vCPUs (AMD EPYC).", "Together these used 9.3 vCPU-minutes."]}}